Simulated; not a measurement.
{"title": "Surface group's replacement, on GaN(10-10), with one NH₂ on each top Ga and one H on each top N: H₂O replaces a surface NH₂ with OH, releasing NH₃", "sort": "surface group's replacement", "process": "Steps of this sort occur in a surface's treatment before or during atomic layer deposition. These molecules and this surface are one of many combinations that were calculated for comparison, and need not be a working process.", "equation": "NH₂* + H₂O → OH* + NH₃", "notation": "A star marks what is bound to the surface.", "surface": "GaN(10-10), with one NH₂ on each top Ga and one H on each top N", "molecules": ["H₂O, water", "NH₃, ammonia"], "series": [{"series": "on several surfaces: H₂O replaces a surface NH₂ with OH, releasing NH₃", "what_changes": "the surface", "here": "GaN(10-10), with one NH₂ on each top Ga and one H on each top N"}, {"series": "on GaN(10-10), with one NH₂ on each top Ga and one H on each top N: HY replaces a surface NH₂ with Y, releasing NH₃", "what_changes": "the molecule HY", "here": "H₂O"}], "method": {"slab": "The slab was cut from the bulk crystal, with 4 bilayers and the same ending on its back. That and the lowest 2 bilayers are held. The best arrangements from annealing with the learned potential PET-MAD-S were at most 0.01 eV lower in DFT. The cell has r²SCAN+rVV10's own lattice constants. For this record DFT relaxed all but the 72 held atoms of the slab's 144 (Ga₄₈N₆₀H₃₆), in a periodic cell of 10.85 by 10.35 Å at 118° (0.99 nm²) that is 27.5 Å high. Any DFT that went into making the slab beforehand, as for its lattice constants, was done in our DFT code, another plane-wave PAW code.", "dft": "Plane-wave PAW DFT in VASP 6.6.1, with a cutoff of 500 eV, the Γ point alone, Gaussian smearing of 0.01 eV and a dipole correction. Each gas is one molecule in a box, at the same cutoff. The PAW datasets are VASP's Ga_d, H_GW, N_GW_new and O_GW_new, whose projectors are applied in real space on slabs. Structures were converged on r²SCAN+rVV10's own forces, to 0.03 eV/Å unless a doubt says otherwise, by our optimiser, in which a learned potential only chooses the next point. Each energy is then a single point from a fresh start, with its total moment held at a whole number. Where a closed shell on a slab had orbitals that polarise easily, or a narrow gap, a start with opposed moments was tried too, and a triplet if that won, if the gap was narrow or, in r²SCAN+rVV10, if one atom had filled and empty levels close together. A molecule with a small gap was tried at other total moments. Other methods began from r²SCAN+rVV10's moments, and on a slab kept an open shell's total. The lowest state is given, and that search can miss a lower one. The values in HSE06-D3(BJ), rev-vdW-DF2 and RPBE are such single points on r²SCAN+rVV10's structures, and not those methods' own minima or saddles. RPBE has no dispersion term, so can put a state that dispersion binds, as it does a large adsorbed molecule, far too high. Short launches in RPBE start each run, seed its spins, and print the charges of r²SCAN+rVV10's orbitals, which they then hold still. Their energies and forces, of which VASP can warn, aren't used.", "search": "Paths were searched with the potential PET-MAD (PET-MAD-S 1.6, learned from r²SCAN without spin), with D3(BJ) added. From 2 choices of reacting atoms it relaxed 250 poses with the bonds half made, tried to climb from 38 of them to saddles, and drove the bonds from 20 other starts, and found 48 paths, repeats included. The choices were of these sorts: in place of an NH₂ bonded to one Ga, with the molecule's hydrogen going straight to the NH₂; in place of an NH₂ bonded to one Ga, with the molecule's proton passed on by an NH₂ bonded to one Ga. A second learned potential made 146 further searches for saddles and relaxed 200 poses of the adsorbed gas. 7 of the lowest paths were then tried in DFT. The record gives one that runs downhill from the gas if there is one, and otherwise the lowest, preferring those without side reactions. Each saddle has a negative curvature in DFT, and was followed down on both sides. A lower path, or another reaction altogether, may exist. Any barrier between the gas and the path's start wasn't searched for in DFT.", "zero_point_terms": "They are harmonic, from the vibrations of 11 atoms at and around the reacting bonds, with all the others held. Each is for r²SCAN+rVV10's own states, and needn't suit a method whose value is between others. DFT's are from central differences of 0.03 Å, which soften the turning of an X–H, so that a free H₂'s or HF's reads up to about 200i cm⁻¹. "}, "known_errors": ["This sort of step hasn't been checked against measurements. Where 17 of our saddles' energies from the gas were set against experiments, mostly for small molecules on silicon and metals, r²SCAN+rVV10 was off by 0.38 eV on average (70% of their mean size), and too low in 16. On the same structures the error was 0.30 eV (55%) in rev-vdW-DF2, 0.28 eV (51%) in RPBE. These checks, and any counts of repeated searches, are from calculations in our DFT code, another code. On our DFT code's structures for 81 cases, VASP's barriers and energies differed from that code's by a mean 0.016 eV in r²SCAN+rVV10 (1.4% of their mean size), by 0.009 eV or less in HSE06-D3(BJ) and RPBE (under 1%), and by 0.031 eV in rev-vdW-DF2 (3%). In the 38 quickest of 64 cases that were repeated whole, r²SCAN+rVV10's values differed by a median 0.013 eV (1%). But three of those searches ended with another path or site, and had values up to fourfold, or 1.5 eV, apart.", "In 97 random steps of this kind, searched with one potential, a second search with twice the tries found a path more than 0.1 eV lower, or one with no barrier, in 16, where barriers averaged 0.9 eV. Three slower ones hadn't ended, and neither search can find a mechanism that wasn't among its routes.", "In our DFT code, a finer k-mesh moved barriers and reaction energies by under 0.01 eV on average (under 1%), and by 0.17 eV at most.", "Energies are electronic ones, extrapolated to no smearing, with no zero-point, thermal or entropy terms and no spin–orbit coupling. They hold for this slab and coverage, and the slab's size wasn't varied for this case."], "doubts": ["Some of these results are doubtful; see the notes after them."], "reacting_bonds": {"site_and_mechanism": "in place of an NH₂ bonded to one Ga, with the molecule's hydrogen going straight to the NH₂", "bonds_to_form": ["H146–N109", "Ga89–O145"], "bonds_to_break": ["O145–H146"], "bonds_free_to_break_or_stay": ["Ga89–N109"]}, "outcome": "One saddle was found on the path.", "values": [{"quantity": "barrier", "definition": "The energy of the saddle less that of the adsorbed complex. The path itself starts 0.12 eV above the latter, and no barrier between those two was calculated.", "eV": {"r²SCAN+rVV10": 1.07, "HSE06-D3(BJ)": 1.17, "rev-vdW-DF2": 1.07, "RPBE": 1.28}, "agreement": "The slab's 3 methods with dispersion span 0.10 eV, or 9% of r²SCAN+rVV10's value.", "zero_point_term_to_add_eV": {"r²SCAN+rVV10": 0.01}}, {"quantity": "saddle's energy from the gas", "definition": "The energy of the saddle less that of the reactants apart. It's negative where the saddle lies below the gas's level.", "eV": {"r²SCAN+rVV10": 0.48, "HSE06-D3(BJ)": 0.62, "rev-vdW-DF2": 0.57, "RPBE": 1.14}, "agreement": "The slab's 3 methods with dispersion agree on the sign, and span 0.14 eV, or 29% of r²SCAN+rVV10's value. RPBE, without dispersion, has the same sign as r²SCAN+rVV10.", "zero_point_term_to_add_eV": {"r²SCAN+rVV10": 0.11}}, {"quantity": "reverse barrier", "definition": "The energy of the saddle less that of the path's end.", "eV": {"r²SCAN+rVV10": 0.15, "HSE06-D3(BJ)": 0.07, "rev-vdW-DF2": 0.07, "RPBE": 0.0}, "agreement": "The slab's 3 methods with dispersion span 0.08 eV, or 53% of r²SCAN+rVV10's value.", "zero_point_term_to_add_eV": {"r²SCAN+rVV10": -0.04}}, {"quantity": "adsorption energy", "definition": "The energy of the adsorbed complex less that of the reactants apart. It's negative where the gas binds, before it reacts. Only places near the reacting sites were searched.", "eV": {"r²SCAN+rVV10": -0.59, "HSE06-D3(BJ)": -0.55, "rev-vdW-DF2": -0.5, "RPBE": -0.14}, "agreement": "The slab's 3 methods with dispersion agree on the sign, and span 0.09 eV, or 15% of r²SCAN+rVV10's value. RPBE, without dispersion, has the same sign as r²SCAN+rVV10.", "zero_point_term_to_add_eV": {"r²SCAN+rVV10": 0.09}}, {"quantity": "reaction energy", "definition": "The energy of the products apart less that of the reactants apart. It's negative where the step releases energy. The surface after was relaxed from this path's end, and may not be in its lowest form.", "eV": {"r²SCAN+rVV10": -0.48, "HSE06-D3(BJ)": -0.41, "rev-vdW-DF2": -0.45, "RPBE": -0.53}, "agreement": "The slab's 3 methods with dispersion agree on the sign, and span 0.07 eV, or 15% of r²SCAN+rVV10's value. RPBE, without dispersion, has the same sign as r²SCAN+rVV10.", "zero_point_term_to_add_eV": {"r²SCAN+rVV10": 0.03}}, {"quantity": "reaction energy before anything leaves", "definition": "The energy of the path's end less that of the reactants apart.", "eV": {"r²SCAN+rVV10": 0.33, "HSE06-D3(BJ)": 0.55, "rev-vdW-DF2": 0.5, "RPBE": 1.13}, "agreement": "The slab's 3 methods with dispersion agree on the sign, and span 0.22 eV, or 67% of r²SCAN+rVV10's value. RPBE, without dispersion, has the same sign as r²SCAN+rVV10.", "zero_point_term_to_add_eV": {"r²SCAN+rVV10": 0.14}}, {"quantity": "desorption energy of what leaves", "definition": "The energy of the products apart less that of the path's end. It includes the surface's relaxation afterwards, and no barrier to it was searched for.", "eV": {"r²SCAN+rVV10": -0.81, "HSE06-D3(BJ)": -0.95, "rev-vdW-DF2": -0.95, "RPBE": -1.66}, "agreement": "The slab's 3 methods with dispersion agree on the sign, and span 0.14 eV, or 17% of r²SCAN+rVV10's value. RPBE, without dispersion, has the same sign as r²SCAN+rVV10.", "zero_point_term_to_add_eV": {"r²SCAN+rVV10": -0.11}}], "rate_constants": {"about": "log₁₀ of rates in s⁻¹ over one saddle at one site, by harmonic transition-state theory. Each takes its method's energies, and r²SCAN+rVV10's quantum vibrations of the atoms that the zero-point terms cover, with those under 50 cm⁻¹ raised to that. The spread is that of the methods with dispersion. It isn't the whole error, since tunnelling, other paths, anharmonic motion and the other atoms' entropy are left out. None is given where a barrier is too low for the theory, or from a molecule that the method binds by under 3kT. They haven't been checked against measurements, and aren't rates of growth or etching.", "tables": [{"of": "From the gas over the saddle. It's for a free site and an ideal gas at 1 Torr, and holds while adsorbed molecules mostly desorb again. None is given where they would mostly fill the site.", "rates": [{"celsius": 100, "log10_per_second": {"r²SCAN+rVV10": -5.8, "HSE06-D3(BJ)": -7.7, "rev-vdW-DF2": -7.0, "RPBE": -14.7}, "spread_in_decades": 1.9}, {"celsius": 200, "log10_per_second": {"r²SCAN+rVV10": -4.2, "HSE06-D3(BJ)": -5.7, "rev-vdW-DF2": -5.2, "RPBE": -11.2}, "spread_in_decades": 1.5}, {"celsius": 300, "log10_per_second": {"r²SCAN+rVV10": -3.2, "HSE06-D3(BJ)": -4.4, "rev-vdW-DF2": -4.0, "RPBE": -9.0}, "spread_in_decades": 1.2}, {"celsius": 400, "log10_per_second": {"r²SCAN+rVV10": -2.4, "HSE06-D3(BJ)": -3.5, "rev-vdW-DF2": -3.1, "RPBE": -7.4}, "spread_in_decades": 1.1}]}, {"of": "From the adsorbed complex over the saddle. The molecule can desorb instead, so this doesn't rank gases by how readily they react.", "rates": [{"celsius": 100, "log10_per_second": {"r²SCAN+rVV10": -2.7, "HSE06-D3(BJ)": -4.0, "rev-vdW-DF2": -2.7, "RPBE": null}, "spread_in_decades": 1.3}, {"celsius": 200, "log10_per_second": {"r²SCAN+rVV10": 0.3, "HSE06-D3(BJ)": -0.7, "rev-vdW-DF2": 0.4, "RPBE": null}, "spread_in_decades": 1.1}, {"celsius": 300, "log10_per_second": {"r²SCAN+rVV10": 2.3, "HSE06-D3(BJ)": 1.5, "rev-vdW-DF2": 2.4, "RPBE": null}, "spread_in_decades": 0.9}, {"celsius": 400, "log10_per_second": {"r²SCAN+rVV10": 3.7, "HSE06-D3(BJ)": 3.0, "rev-vdW-DF2": 3.8, "RPBE": null}, "spread_in_decades": 0.8}]}]}, "notes": ["Where two minima follow each other on the path, the saddle between them wasn't located. They can differ in conformation or in bonding.", "A separate search over sites and conformers found no product of this equation alone that lies more than 0.05 eV below this path's.", "HSE06-D3(BJ)'s exact exchange is on VASP's coarser grid (PRECFOCK = Fast). "], "states": {"about": "All of these are r²SCAN+rVV10's, unless a key names another method. An atom's number is its place in the cell, and a bonded neighbour is any atom within about 1.3 times the sum of the covalent radii, which at a saddle can be a mere contact. Energies count from the surface before the step, with any arriving gas far away. An imaginary wavenumber is from DFT's curvature along a direction that the optimiser's model gave, so its size is roughly a lower limit. Stiff vibrations are the harmonic ones above 1300 cm⁻¹, of the atoms around the reacting bonds alone. A slab's gap and edges are those of the whole thin slab at its k-points, surface states and underside included, so they aren't the material's own. Where a molecule has no bound empty level, its LUMO is a state of its box. The dipole is the whole cell's, and is positive where its positive end is on top. Bader's charges are from VASP's smooth valence density, in basins that critic2 found, and in tests lay up to 0.23 e from those of our DFT code (about 6% of Si's, and 10% of H's). ", "in_order": [{"state": "the surface before the step", "is": "a minimum", "lengths_Å": {"Ga89–N109": 1.89}, "stiff_vibrations_per_cm": [1574, 3342, 3392, 3513], "bonded_neighbours_Å": {"Ga89": "N109 1.89, N83 1.95, N80 1.96, N95 1.96", "N109": "H110 1.02, H111 1.02, Ga89 1.89"}, "bader_charges_e": {"Ga89": 1.64, "N109": -1.41}, "gap_eV": {"r²SCAN+rVV10": 2.56, "HSE06-D3(BJ)": 3.57}, "band_edges_from_the_vacuum_eV": {"r²SCAN+rVV10": {"highest_filled": -5.09, "lowest_empty": -2.53}, "HSE06-D3(BJ)": {"highest_filled": -5.74, "lowest_empty": -2.17}}, "dipole_e_Å": 0.31}, {"state": "the arriving gas", "is": "a molecule of H₂O", "lengths_Å": {"O145–H146": 0.96}, "stiff_vibrations_per_cm": [1629, 3778, 3882], "bonded_neighbours_Å": {"O145": "H146 0.96, H147 0.96", "H146": "O145 0.96"}, "bader_charges_e": {"O145": -1.25, "H146": 0.62}, "homo_lumo_gap_eV": {"r²SCAN+rVV10": 7.19, "HSE06-D3(BJ)": 7.95}}, {"state": "the adsorbed complex", "is": "a minimum off the path, the lowest that was found with the gas whole, which may lie at another site", "energy_eV": -0.59, "lengths_Å": {"O145–H146": 0.96, "H147–N112": 1.83, "O145–H119": 2.19}, "stiff_vibrations_per_cm": [1575, 1680, 3159, 3411, 3416, 3497, 3789], "bonded_neighbours_Å": {"N112": "H113 1.02, H114 1.02, Ga90 1.91", "H119": "N95 1.02", "O145": "H146 0.96, H147 0.99", "H146": "O145 0.96", "H147": "O145 0.99"}, "bader_charges_e": {"N112": -1.4, "H119": 0.47, "O145": -1.31, "H146": 0.62, "H147": 0.64, "sum over the atoms from the gas": -0.05}, "gap_eV": {"r²SCAN+rVV10": 2.56, "HSE06-D3(BJ)": 3.57}, "dipole_e_Å": 0.17}, {"state": "the path's start", "is": "a minimum", "energy_eV": -0.47, "lengths_Å": {"H146–N109": 1.9, "Ga89–O145": 3.55, "O145–H146": 0.99, "Ga89–N109": 1.88}}, {"state": "intermediate 1", "is": "a minimum", "energy_eV": -0.56, "lengths_Å": {"H146–N109": 1.69, "Ga89–O145": 3.51, "O145–H146": 1.02, "Ga89–N109": 1.9}}, {"state": "the saddle", "is": "a saddle", "energy_eV": 0.48, "lengths_Å": {"H146–N109": 1.03, "Ga89–O145": 2.28, "O145–H146": 1.75, "Ga89–N109": 2.05}, "angles_deg": {"O145–H146–N109": 118, "Ga89–N109–H146": 95, "H146–O145–Ga89": 71, "N109–Ga89–O145": 68}, "stiff_vibrations_per_cm": [1572, 1655, 3066, 3199, 3412, 3510, 3782], "bonded_neighbours_Å": {"Ga89": "N83 1.94, N95 1.95, N80 2.05, N109 2.05, O145 2.28", "N109": "H111 1.02, H146 1.03, H110 1.04, Ga89 2.05", "O145": "H147 0.96, Ga89 2.28", "H146": "N109 1.03"}, "bader_charges_e": {"Ga89": 1.71, "N109": -1.39, "O145": -1.34, "H146": 0.54}, "gap_eV": {"r²SCAN+rVV10": 2.55, "HSE06-D3(BJ)": 3.55}, "dipole_e_Å": 0.32}, {"state": "the path's end", "is": "a minimum", "energy_eV": 0.33, "lengths_Å": {"H146–N109": 1.02, "Ga89–O145": 2.07, "O145–H146": 2.27, "Ga89–N109": 2.1}, "stiff_vibrations_per_cm": [1585, 1661, 2987, 3341, 3474, 3526, 3795], "bonded_neighbours_Å": {"Ga89": "N83 1.95, N95 1.96, N80 2.05, N109 2.10, O145 2.07", "N109": "H111 1.02, H146 1.02, H110 1.04, Ga89 2.10", "O145": "H147 0.96, Ga89 2.07, Ga87 2.18", "H146": "N109 1.02"}, "bader_charges_e": {"Ga89": 1.73, "N109": -1.35, "O145": -1.31, "H146": 0.47}, "gap_eV": {"r²SCAN+rVV10": 2.51, "HSE06-D3(BJ)": 3.5}, "dipole_e_Å": 0.55, "other_bonds_since_the_reactants": "Ga87–O145 formed"}, {"state": "the surface after the step", "is": "a minimum", "lengths_Å": {"Ga89–O145": 1.84}, "stiff_vibrations_per_cm": [3345, 3628], "bonded_neighbours_Å": {"Ga89": "O145 1.84, N83 1.94, N80 1.94, N95 1.95", "O145": "H147 0.97, Ga89 1.84"}, "bader_charges_e": {"Ga89": 1.7, "O145": -1.31}, "gap_eV": {"r²SCAN+rVV10": 2.56, "HSE06-D3(BJ)": 3.57}, "band_edges_from_the_vacuum_eV": {"r²SCAN+rVV10": {"highest_filled": -5.32, "lowest_empty": -2.76}, "HSE06-D3(BJ)": {"highest_filled": -5.99, "lowest_empty": -2.42}}, "dipole_e_Å": 0.18}, {"state": "the leaving gas", "is": "a molecule of NH₃", "lengths_Å": {"H146–N109": 1.01}, "stiff_vibrations_per_cm": [1663, 1665, 3450, 3570, 3576], "bonded_neighbours_Å": {"N109": "H110 1.01, H111 1.01, H146 1.01", "H146": "N109 1.01"}, "bader_charges_e": {"N109": -1.22, "H146": 0.4}, "homo_lumo_gap_eV": {"r²SCAN+rVV10": 6.21, "HSE06-D3(BJ)": 6.75}}]}, "structures": {"about": "Positions in Å of the reacting groups and the atoms that hold them, with the vacuum along +z. The slab is periodic in its plane, so two bonded atoms may be printed a cell apart. The minima and saddles are r²SCAN+rVV10's.", "the path's start": "N80 9.91 1.72 16.63; N83 7.12 0.20 16.63; Ga87 5.45 -0.04 17.61; Ga89 8.23 1.48 17.59; N95 7.31 3.20 17.45; N109 8.46 1.08 19.41; H110 9.43 1.04 19.72; H111 7.97 0.23 19.69; O145 6.11 2.44 20.26; H146 7.03 2.11 20.14; H147 6.15 3.41 20.14", "the saddle": "N80 9.86 1.72 16.69; N83 7.12 0.19 16.68; Ga87 5.44 -0.05 17.68; Ga89 8.10 1.51 17.72; N95 7.31 3.27 17.42; N109 8.98 0.89 19.46; H110 9.99 1.14 19.57; H111 8.77 -0.07 19.71; O145 6.74 1.78 19.52; H146 8.37 1.45 20.07; H147 5.89 2.23 19.62", "the path's end": "N80 9.85 1.73 16.69; N83 7.13 0.18 16.68; Ga87 5.50 0.00 17.82; Ga89 8.10 1.50 17.73; N95 7.31 3.27 17.46; N109 9.14 1.03 19.50; H110 10.16 1.23 19.55; H111 8.88 0.09 19.81; O145 6.64 1.27 19.18; H146 8.65 1.63 20.16; H147 6.16 2.08 19.39"}, "notes_on_the_results": {"doubts": ["What leaves is still bonded at the path's end (Ga89–N109), yet its leaving costs little or nothing. The surface's rearrangement afterwards probably hides that cost, so the desorption energy and the largest rise may be far too low."]}, "run_times": ["search for the step's paths with the learned potential PET-MAD and D3(BJ) (147 atoms): 5,249 s on 16 vCPUs (AMD EPYC).", "first guesses at the step's saddles with the learned potential PET-MAD and D3(BJ) (147 atoms): 518 s on 16 vCPUs (AMD EPYC).", "searches for saddles and their ends with a learned potential, and not DFT, 3 runs (147 atoms): 22 to 141 s each on one shared H100.", "turning groups about their bonds, with no energies: 3 s on 4 vCPUs (Intel Xeon).", "relaxations with a learned potential, and not DFT, 2 runs (143 to 147 atoms): 12 to 44 s each on one shared H100.", "checks of the proposed structures with the learned potential PET-MAD and D3(BJ), 2 runs (147 atoms): 33 to 285 s each on 8 vCPUs (AMD EPYC, Intel Xeon).", "r²SCAN+rVV10 relaxation in VASP, with the learned potential PET-MAD choosing the steps, 10 runs (143 to 147 atoms): 409 to 2,877 s each on 32 vCPUs (AMD EPYC, Intel Xeon).", "r²SCAN+rVV10 single point in VASP, after a rough start in RPBE, 14 runs (143 to 147 atoms): 304 to 752 s each on 32 vCPUs (AMD EPYC, Intel Xeon).", "r²SCAN+rVV10 relaxation of a molecule in VASP, with the learned potential PET-MAD choosing the steps, 2 runs (3 to 4 atoms): 83 to 92 s each on 8 vCPUs (Intel Xeon).", "r²SCAN+rVV10 single point of a molecule in VASP, after a rough start in RPBE, 2 runs (3 to 4 atoms): 86 to 109 s each on 8 vCPUs (Intel Xeon).", "r²SCAN+rVV10 search for saddles and their ends in VASP, with the learned potential PET-MAD choosing the steps (147 atoms): 18,909 s on 32 vCPUs (AMD EPYC).", "search for the lowest product with the learned potential PET-MAD and D3(BJ) (147 atoms): 473 s on 16 vCPUs (Intel Xeon).", "rev-vdW-DF2 single point of a molecule in VASP, after a rough start in RPBE, 2 runs (3 to 4 atoms): 31 to 37 s each on 8 vCPUs (AMD EPYC).", "RPBE single point of a molecule in VASP, after a rough start in RPBE, 2 runs (3 to 4 atoms): 17 to 21 s each on 8 vCPUs (AMD EPYC).", "HSE06-D3(BJ) single point of a molecule in VASP, after a rough start in RPBE, 2 runs (3 to 4 atoms): 25 to 33 s each on 8 vCPUs (AMD EPYC).", "rev-vdW-DF2 single point in VASP, after a rough start in RPBE, 5 runs (143 to 147 atoms): 317 to 398 s each on 16 vCPUs (AMD EPYC, Intel Xeon).", "RPBE single point in VASP, after a rough start in RPBE, 5 runs (143 to 147 atoms): 280 to 357 s each on 16 vCPUs (AMD EPYC, Intel Xeon).", "HSE06-D3(BJ) single point in VASP, after a rough start in RPBE, 5 runs (143 to 147 atoms): 748 to 1,286 s each on 32 vCPUs (AMD EPYC, Intel Xeon).", "r²SCAN+rVV10 force constants by finite differences in VASP, 5 runs (143 to 147 atoms): 3,545 to 7,840 s each on 32 vCPUs (AMD EPYC, Intel Xeon).", "r²SCAN+rVV10 force constants by finite differences in VASP, 2 runs (3 to 4 atoms): 363 to 564 s each on 8 vCPUs (AMD EPYC)."]}